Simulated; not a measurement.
{"formula": "Ni5Pt", "space_group": "Cmmm", "property": "magnetic ground state among collinear orders", "method": {"name": "r²SCAN", "program": "dft", "known_error": "On metals of V to Ni other than oxides and halides in our tests, it told rightly whether a magnet has a net moment or is an antiferromagnet in 82 of 96, made strong magnets' net moments 14% too large on average, and gave moments to 13 of 22 that have no magnetic order."}, "notes": ["The moments are spins alone, and a site's is that within a sphere whose radius is about 0.4 of its atom's shortest bond.", "A label such as Ni1 counts that element's sites, in the structure's order.", "The values with spin–orbit coupling rest on a further run, with no atom moved and the spins started along c. All the others leave it out.", "Moments that are too large can reverse the polarisation's sign, as they do in iron.", "In our tests r²SCAN made most magnetic metals' net moments too large, a few by over half. A weak moment can be several times too large, and even a large one may not be real."], "caution": "Some of these results are doubtful; see the notes after them.", "values": {"magnetic_order": "ferromagnetic", "kind_of_order_is_decided_in_this_method": true, "net_moment_μB_per_formula_unit": 4.25, "magnetisation_T": 0.72, "site_moments_μB": {"Ni1": 0.81, "Ni2": 0.88, "Ni3": 0.86, "Pt": 0.34}, "spin_polarisation_at_fermi_level_percent": -75, "with_spin_orbit": {"sizes_of_spin_moments_μB": {"Ni": 0.85, "Pt": 0.34}, "net_spin_moment_μB_per_formula_unit": 4.25}, "without_it_on_the_same_k_points": {"sizes_of_spin_moments_μB": {"Ni": 0.87, "Pt": 0.35}, "net_spin_moment_μB_per_formula_unit": 4.32}, "list_of_orders": [{"order": "parallel spins", "energy_meV_per_magnetic_atom": 0}, {"order": "spins opposed in all of the Ni2–Ni2 pairs at 2.46 Å, all of the Ni2–Ni3 pairs at 2.46 Å and none of the Ni1–Ni2 pairs at 2.56 Å", "energy_meV_per_magnetic_atom": 76}, {"order": "spins opposed in half of the Ni2–Ni2 pairs at 2.46 Å, none of the Ni2–Ni3 pairs at 2.46 Å and half of the Ni1–Ni2 pairs at 2.56 Å (0.5 to 0.7 μB on Ni and no moment on Pt)", "energy_meV_per_magnetic_atom": 86}]}, "structure": {"cell": {"a": 3.586, "b": 10.673, "c": 3.585}, "sites": [["Ni", "2a", 0, 0, 0], ["Ni", "4i", 0, 0.3286, 0], ["Ni", "4j", 0, 0.1712, 0.5], ["Pt", "2c", 0.5, 0, 0.5]], "relaxed_in": "r²SCAN", "starting_structure": "a calculated one from the Alexandria database"}, "ground_state": {"method": "r²SCAN", "program": "dft", "energy_above_hull_meV_per_atom": 8}, "notes_on_the_results": {"notes": ["By their coarse meshes of k-points, the list's energies can be several meV off.", "The polarisation is averaged over about 0.1 eV, and is negative since it favours the minority spin.", "This is the lowest state found from 32 collinear starts. The list's distances and energies, per Ni, are from rougher runs with fewer k-points, on the structure relaxed from parallel spins. With the two compared states relaxed and with the full k-points, the best other state lies 74 meV per Ni higher. The list leaves out further states, from +86 up."]}}